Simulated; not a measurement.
{"material": "amorphous SiO₂/largely crystalline HfO₂ with an oxide layer of 75% La and 25% Zr", "family": "dipole layers between amorphous silica and largely crystalline hafnia", "design": {"dopant": "La", "codopant": "Zr", "share": 25}, "added_cations_1e14_per_cm2": {"La": 5.44, "Zr": 1.81}, "method": "Learned potentials made this structure. NEP89 quenched the two films, and PET-MAD relaxed them, and then, with every mass set to 25 u, melted the middle of the stack at 5000 K, held it at 3200 K for 4.5 ps, cooled it to 1400 K in 9 ps and then to 100 K, and relaxed it. r²SCAN at 500 eV (PAW, Γ point, dipole correction) then relaxed it for up to 12 steps, towards 0.12 eV/Å. Atoms tagged 0 stayed where the potentials put them, and those tagged 2 moved as one body. The undoped stacks' and crystalline oxides' values were calculated beforehand in the DFT code, with the same PAW files. A threshold shift is the vacuum step of a blank, which is the same stack with a layer of HfO₂, less this stack's.", "check_against_measurements": "This method missed its check: for six elements, differences between mean shifts were 0.32 V off, where 0.25 was allowed and predicting no change gives 0.44. That supports a large change's direction, and not its size. The other quantities are unchecked. No measured shift was compared for Zr.", "limits": "There is no silicon channel, gate metal or fixed charge, and the layer was put at the interface by hand. The potentials have no explicit long-range electrostatics. PET-MAD's energies favour large dipoles more than r²SCAN's do, so it probably exaggerates differences between layers. The slab's free faces can set its gap. The melt's height is fixed by an assumed volume for each oxide, which the added thickness mostly repeats.", "note": "This is one small glass. Its step scatters from glass to glass by 0.6 to 1.2 V, depending on the layer, so only the mean of many is a prediction. A state's shares are as the DFT code divides it among the atoms, and another division would give other shares.", "zero_of_the_shifts": "The blank only adds HfO₂ to HfO₂, which should shift nothing, yet its vacuum step lies 0.26 ± 0.05 V from that of the stack with no layer, for an unknown cause. So the zero of these shifts is unsure by about that much, and those from the blank were mostly more negative than the measured ones.", "threshold_shift_of_all_cells_V": {"mean": -0.582, "standard_error": 0.071, "cells": 128, "mean_from_the_stack_with_no_layer": -0.317}, "r2SCAN": {"vacuum_step_hafnia_less_silica_eV": -1.4, "slab_gap_eV": 4.105, "highest_filled_state_shares": {"O": 0.93, "Si": 0.04, "Hf": 0.0, "Zr": 0.0, "La": 0.03}, "lowest_empty_state_shares": {"O": 0.4, "Si": 0.0, "Hf": 0.51, "Zr": 0.01, "La": 0.09}, "threshold_shift_V": -0.244, "largest_force_left_eV_per_angstrom": 0.915, "dopants": {"La": {"effective_coordination_number": 5.06, "oxygen_bond_angstrom": 2.414, "share_of_its_oxygens_on_Si": 0.42, "share_of_its_oxygens_on_Hf": 0.65}, "Zr": {"effective_coordination_number": 5.76, "oxygen_bond_angstrom": 2.104, "share_of_its_oxygens_on_Si": 0.1, "share_of_its_oxygens_on_Hf": 0.8}}, "Si_O_Si_bridges": 43, "oxygens_on_one_Si": 10, "O_O_bonds": 0}, "structure_from_the_learned_potentials": {"cell_angstrom": [10.5, 10.5, 29.0], "elements": "O Si Si O O Si Si O O Si O O Si O O O O O Si O O O O O O O O O Si O O Si O O O Si Si O O O Si O O O Si O O Si O O Si Si Si O Si O O O O Si O O Si Si Si O Si Si O O O O O O Hf O Hf Hf O O O O Hf Hf O Hf O O O O O O Hf Hf O O Hf Hf O O Hf O O Hf Hf O O O O Hf Hf O O Hf O O Hf O O O O O Hf O O Hf O Hf O Hf O O O O Hf O O O Hf O O O O Hf O Zr O O O O O O La La Zr La O La O O O O O La La", "tags": "011101000001011010001111010101010000000011110111101000111001010111011001112211222121221112221211221122122221111211211122121212111222221211221121111111111111111111111", "positions_angstrom": [[0.079, 10.281, 7.523], [8.716, 3.181, 11.089], [7.324, 5.796, 10.604], [1.097, 3.697, 9.689], [1.404, 2.57, 7.319], [7.019, 3.52, 8.918], [5.028, 10.358, 6.887], [2.867, 2.865, 5.209], [10.083, 4.404, 7.543], [9.795, 4.608, 5.931], [2.537, 8.238, 8.292], [8.474, 3.057, 9.49], [1.362, 2.436, 5.698], [8.864, 9.307, 12.078], [7.712, 2.167, 11.873], [9.0, 10.304, 5.364], [8.038, 7.225, 10.674], [5.268, 10.115, 8.467], [1.043, 3.939, 8.119], [8.203, 4.44, 5.58], [8.692, 9.199, 9.223], [5.874, 5.985, 11.361], [2.948, 0.17, 13.007], [0.811, 9.019, 10.043], [4.459, 1.349, 6.584], [4.014, 9.98, 10.728], [0.972, 0.906, 5.307], [4.969, 7.762, 9.705], [0.024, 10.211, 5.886], [2.162, 2.371, 11.783], [4.045, 9.175, 6.354], [6.132, 2.54, 11.693], [6.815, 3.069, 7.363], [0.403, 8.743, 5.364], [2.076, 5.134, 7.724], [9.358, 0.05, 8.575], [3.682, 5.298, 7.946], [0.218, 3.483, 5.171], [10.279, 6.094, 5.482], [7.656, 1.917, 5.244], [4.553, 6.46, 10.546], [1.449, 4.899, 12.058], [10.175, 2.979, 11.731], [5.122, 1.363, 12.147], [0.621, 7.326, 6.105], [4.003, 5.342, 9.534], [5.781, 3.648, 12.837], [5.22, 9.351, 9.858], [6.615, 9.538, 10.668], [2.228, 7.192, 5.894], [9.014, 9.282, 13.747], [4.264, 2.882, 6.055], [7.805, 0.562, 6.109], [8.265, 0.832, 7.654], [4.342, 10.412, 12.272], [5.968, 2.948, 10.094], [6.998, 5.163, 9.126], [6.435, 10.212, 6.105], [4.238, 3.925, 7.313], [1.731, 6.474, 11.597], [4.31, 6.599, 7.193], [1.285, 6.57, 10.045], [3.308, 7.849, 6.903], [1.168, 3.484, 11.268], [1.119, 7.86, 8.998], [9.923, 0.853, 9.858], [7.058, 3.302, 5.792], [8.08, 8.846, 10.671], [3.398, 6.731, 11.685], [5.545, 3.432, 5.176], [0.199, 7.421, 7.689], [1.098, 7.292, 12.804], [0.557, 8.776, 17.094], [4.836, 5.702, 17.809], [4.089, 3.705, 22.303], [0.207, 3.708, 23.778], [7.948, 4.423, 17.471], [6.525, 4.715, 14.432], [5.504, 5.46, 21.82], [2.975, 5.455, 22.015], [2.649, 0.204, 23.826], [9.353, 0.148, 20.054], [6.753, 1.954, 23.404], [5.596, 5.832, 19.593], [8.226, 5.456, 22.016], [6.754, 8.954, 23.404], [5.212, 9.294, 12.998], [6.681, 10.293, 19.771], [9.886, 3.932, 17.571], [7.898, 7.204, 23.827], [5.458, 3.708, 23.776], [5.502, 1.958, 21.818], [9.75, 1.937, 19.238], [1.504, 8.953, 23.405], [8.058, 6.278, 16.813], [4.495, 3.301, 19.957], [1.503, 5.454, 23.406], [4.09, 7.205, 22.305], [8.148, 9.168, 17.458], [1.571, 1.717, 15.193], [1.503, 1.954, 23.404], [0.208, 0.208, 23.777], [1.969, 6.144, 18.152], [9.341, 3.705, 22.304], [9.34, 7.207, 22.304], [0.207, 7.21, 23.78], [0.253, 1.959, 21.82], [8.99, 7.796, 14.449], [6.573, 7.661, 19.395], [3.383, 5.085, 16.605], [6.119, 1.753, 19.719], [2.976, 8.954, 22.016], [6.915, 3.48, 16.037], [3.145, 1.982, 19.057], [7.899, 0.204, 23.826], [4.17, 7.225, 20.24], [8.308, 8.939, 19.411], [10.186, 1.234, 17.128], [2.648, 7.202, 23.828], [2.975, 1.957, 22.015], [9.364, 7.351, 20.058], [8.225, 8.956, 22.016], [7.414, 8.02, 15.901], [2.649, 3.704, 23.829], [2.706, 9.431, 15.641], [9.339, 0.206, 22.302], [7.759, 2.123, 18.511], [5.022, 9.001, 19.74], [1.215, 2.556, 19.094], [4.089, 0.206, 22.303], [5.457, 0.209, 23.776], [0.254, 5.46, 21.821], [8.226, 1.956, 22.014], [5.457, 7.208, 23.779], [2.283, 7.926, 17.341], [0.254, 8.958, 21.82], [7.123, 4.667, 19.213], [4.133, 0.406, 20.179], [6.754, 5.454, 23.405], [5.504, 8.958, 21.821], [6.22, 6.717, 14.714], [9.453, 3.628, 20.224], [7.899, 3.704, 23.828], [4.134, 10.488, 16.591], [2.429, 0.771, 17.532], [1.11, 2.852, 16.824], [5.697, 9.178, 16.169], [5.131, 1.316, 18.024], [2.79, 6.858, 15.756], [10.418, 10.059, 14.058], [4.902, 1.264, 15.287], [3.05, 3.297, 17.459], [4.158, 7.734, 14.099], [10.402, 5.813, 14.358], [0.84, 10.414, 15.921], [3.444, 2.501, 13.896], [1.471, 4.45, 15.642], [0.166, 5.504, 19.477], [7.846, 9.94, 14.666], [3.815, 8.971, 18.137], [4.413, 4.568, 14.981], [8.487, 4.784, 14.221], [8.253, 4.738, 11.406], [7.132, 1.031, 16.278], [0.828, 0.141, 11.532]]}, "structure_after_r2SCAN": {"cell_angstrom": [10.5, 10.5, 29.0], "elements": "O Si Si O O Si Si O O Si O O Si O O O O O Si O O O O O O O O O Si O O Si O O O Si Si O O O Si O O O Si O O Si O O Si Si Si O Si O O O O Si O O Si Si Si O Si Si O O O O O O Hf O Hf Hf O O O O Hf Hf O Hf O O O O O O Hf Hf O O Hf Hf O O Hf O O Hf Hf O O O O Hf Hf O O Hf O O Hf O O O O O Hf O O Hf O Hf O Hf O O O O Hf O O O Hf O O O O Hf O Zr O O O O O O La La Zr La O La O O O O O La La", "tags": "011101000001011010001111010101010000000011110111101000111001010111011001112211222121221112221211221122122221111211211122121212111222221211221121111111111111111111111", "positions_angstrom": [[0.079, 10.281, 7.523], [8.538, 3.188, 11.146], [7.283, 5.792, 10.553], [0.97, 3.666, 9.675], [1.404, 2.57, 7.319], [6.916, 3.476, 8.924], [5.028, 10.358, 6.887], [2.867, 2.865, 5.209], [10.083, 4.404, 7.543], [9.795, 4.608, 5.931], [2.537, 8.238, 8.292], [8.332, 2.99, 9.559], [1.362, 2.436, 5.698], [8.69, 9.22, 11.998], [7.447, 2.297, 11.952], [9.0, 10.304, 5.364], [8.003, 7.204, 10.516], [5.268, 10.115, 8.467], [1.043, 3.939, 8.119], [8.203, 4.44, 5.58], [8.636, 9.203, 9.149], [5.863, 5.981, 11.34], [2.757, -0.053, 12.903], [0.732, 8.966, 10.028], [4.459, 1.349, 6.584], [3.892, 10.018, 10.603], [0.972, 0.906, 5.307], [4.856, 7.743, 9.722], [0.024, 10.211, 5.886], [1.944, 2.248, 11.711], [4.045, 9.175, 6.354], [5.854, 2.57, 11.648], [6.815, 3.069, 7.363], [0.403, 8.743, 5.364], [2.076, 5.134, 7.724], [9.358, 0.05, 8.575], [3.682, 5.298, 7.946], [0.218, 3.483, 5.171], [10.279, 6.094, 5.482], [7.656, 1.917, 5.244], [4.516, 6.42, 10.56], [1.294, 4.83, 11.999], [9.997, 2.964, 11.787], [4.924, 1.337, 12.122], [0.621, 7.326, 6.105], [4.003, 5.301, 9.528], [5.342, 3.706, 12.681], [5.124, 9.33, 9.832], [6.528, 9.505, 10.612], [2.228, 7.192, 5.894], [8.631, 9.16, 13.662], [4.264, 2.882, 6.055], [7.805, 0.562, 6.109], [8.265, 0.832, 7.654], [4.195, 10.37, 12.169], [5.797, 2.906, 10.027], [6.935, 5.114, 9.111], [6.435, 10.212, 6.105], [4.238, 3.925, 7.313], [1.664, 6.385, 11.53], [4.31, 6.599, 7.193], [1.278, 6.515, 9.975], [3.308, 7.849, 6.903], [0.982, 3.404, 11.234], [1.115, 7.843, 8.985], [9.867, 0.837, 9.881], [7.058, 3.302, 5.792], [7.978, 8.817, 10.56], [3.323, 6.595, 11.669], [5.545, 3.432, 5.176], [0.199, 7.421, 7.689], [1.048, 7.292, 12.682], [-0.002, 8.724, 16.981], [4.138, 5.718, 17.558], [3.259, 3.682, 21.963], [-0.623, 3.685, 23.438], [7.181, 4.187, 17.39], [5.948, 4.773, 14.316], [4.675, 5.437, 21.48], [2.145, 5.432, 21.675], [1.819, 0.181, 23.486], [8.635, 0.128, 19.778], [5.923, 1.931, 23.064], [4.888, 5.88, 19.323], [7.396, 5.433, 21.675], [5.924, 8.931, 23.064], [5.02, 9.191, 12.834], [5.951, 10.37, 19.392], [9.183, 3.984, 17.239], [7.068, 7.181, 23.487], [4.628, 3.685, 23.435], [4.672, 1.935, 21.478], [9.087, 1.913, 18.999], [0.674, 8.93, 23.065], [7.071, 6.089, 16.776], [3.565, 3.342, 19.77], [0.674, 5.431, 23.066], [3.26, 7.182, 21.964], [7.58, 9.069, 17.213], [0.96, 1.696, 14.974], [0.674, 1.931, 23.063], [-0.622, 0.185, 23.437], [1.331, 6.059, 17.869], [8.511, 3.682, 21.963], [8.51, 7.184, 21.964], [-0.623, 7.187, 23.44], [-0.577, 1.936, 21.48], [8.501, 7.663, 14.327], [5.896, 7.643, 19.18], [2.738, 5.039, 16.349], [5.449, 2.068, 19.397], [2.146, 8.931, 21.675], [6.342, 3.386, 15.813], [2.39, 1.955, 18.861], [7.069, 0.181, 23.486], [3.438, 7.2, 19.899], [7.588, 8.943, 19.159], [9.526, 1.235, 16.929], [1.818, 7.179, 23.488], [2.145, 1.934, 21.674], [8.597, 7.29, 19.758], [7.396, 8.933, 21.675], [6.774, 7.896, 15.698], [1.82, 3.681, 23.489], [2.14, 9.43, 15.477], [8.509, 0.183, 21.962], [7.171, 2.072, 18.14], [4.366, 9.062, 19.459], [0.485, 2.637, 18.816], [3.259, 0.183, 21.962], [4.627, 0.186, 23.436], [-0.575, 5.437, 21.481], [7.396, 1.933, 21.674], [4.627, 7.185, 23.439], [1.712, 7.847, 17.108], [-0.576, 8.935, 21.479], [5.96, 4.116, 19.036], [3.238, 0.298, 19.88], [5.924, 5.431, 23.065], [4.674, 8.935, 21.48], [5.549, 6.752, 14.515], [8.6, 3.669, 19.842], [7.07, 3.681, 23.488], [3.543, 10.489, 16.466], [1.748, 0.707, 17.335], [0.408, 2.899, 16.529], [5.168, 9.216, 16.027], [4.368, 1.462, 17.858], [2.214, 6.823, 15.502], [10.032, 9.901, 14.013], [4.388, 1.177, 15.134], [2.327, 3.255, 17.169], [3.454, 8.013, 13.92], [9.872, 5.69, 13.943], [0.284, 10.406, 15.891], [3.023, 2.457, 13.831], [0.82, 4.459, 15.318], [-0.502, 5.508, 19.144], [7.408, 9.846, 14.462], [3.229, 8.916, 17.846], [3.873, 4.45, 14.832], [7.902, 4.828, 14.13], [8.272, 4.803, 11.387], [6.63, 0.876, 16.04], [0.63, 0.009, 11.6]]}, "run_times": ["melt and quench of 2 cells with the learned potential PET-MAD, 64 runs (165 atoms): 2,070 to 5,464 s each on 4 vCPUs (AMD EPYC, Intel Xeon).", "r²SCAN relaxation, 128 runs (165 atoms): 116 to 907 s each on 16 vCPUs (AMD EPYC, Intel Xeon).", "HSE06 single point, 4 runs (165 atoms): 551 to 879 s each on 16 vCPUs (AMD EPYC, Intel Xeon)."]}